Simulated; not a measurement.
{"formula": "Sr2BiGaSe5", "space_group": "Cmc2_1", "property": "spontaneous polarisation and its reversal", "method": {"name": "r²SCAN+rVV10, with a search for a non-polar structure from which the Berry phase could be followed, at 0 K", "program": "The DFT code, with our own scripts for that search", "known_error": "In our tests on eight crystals a second program repeated the reference's energy within about 4 meV per atom, but those references all had sound paths to their crystals, and lay less than 200 meV per atom above them."}, "notes": ["The reference was relaxed with its symmetry held, and is given with its own axes, origin and order of sites.", "The search went on to far references, which take a large shear, or a shift of over 1.2 Å for some atom or 0.56 Å as a root mean square.", "Of three far references that were found, DFT was given only the two that a learned potential, PET-OMat, chose after relaxing each itself. No value here is the potential's.", "References were sought only in the crystal's primitive cell. An antipolar order that needs a larger cell wasn't tried, and could lie far lower, even below the crystal.", "The values leave out spin–orbit coupling."], "caution": "Some of these results are doubtful; see the notes after them.", "values": {"spontaneous_polarisation_μC_per_cm2": null, "switching_barrier_upper_bound_meV_per_atom": null, "polar_well_depth_upper_bound_meV_per_atom": null, "ideal_switching_field_upper_bound_MV_per_cm": null, "reference_energy_above_the_crystal_meV_per_atom": 149, "reference_structure": {"space_group": "Cmcm", "cell": {"a": 4.291, "b": 19.811, "c": 11.728}, "sites": [["Sr", "8f", 0, 0.4022, 0.0543], ["Bi", "4c", 0, 0.7335, 0.25], ["Ga", "4c", 0, 0.1021, 0.25], ["Se", "4a", 0, 0, 0], ["Se", "4c", 0, 0.5433, 0.25], ["Se", "4c", 0, 0.867, 0.25], ["Se", "8f", 0, 0.1903, 0.092]]}}, "structure": {"cell": {"a": 4.112, "b": 18.497, "c": 12.893}, "sites": [["Sr", "4a", 0, 0.1138, 0], ["Sr", "4a", 0, 0.1237, 0.3557], ["Bi", "4a", 0, 0.2059, 0.6526], ["Ga", "4a", 0, 0.4455, 0.2597], ["Se", "4a", 0, 0.0331, 0.6555], ["Se", "4a", 0, 0.2874, 0.9982], ["Se", "4a", 0, 0.3199, 0.319], ["Se", "4a", 0, 0.3537, 0.6763], ["Se", "4a", 0, 0.4941, 0.9209]], "relaxed_in": "r²SCAN+rVV10", "starting_structure": "a calculated one from the Alexandria database"}, "ground_state": {"method": "r²SCAN+rVV10", "program": "dft", "energy_above_hull_meV_per_atom": 1, "magnetic_order": "none"}, "notes_on_the_results": {"notes": ["No polarisation or barrier is given. The reference is a non-polar structure halfway to the reversed crystal, but it has no gap, or one under 0.15 eV, in r²SCAN+rVV10 (whose gaps are usually too narrow). Each atom is taken straight to a nearby place of its kind in the reversed copy, so routes on which a group turns far, and most on which layers slide, aren't tried.", "With no path to it, a reference this high says little of how firmly the crystal is polar, and no depth is given for the polar well.", "A far one, in space group C2/c, lies 257 meV per atom above the crystal. It gives no polarisation, since it has no gap, or one under 0.15 eV, in r²SCAN+rVV10 (whose gaps are usually too narrow).", "A far one, in space group C2/c, lies 352 meV per atom above the crystal. It gives no polarisation, since it has no gap, or one under 0.15 eV, in r²SCAN+rVV10 (whose gaps are usually too narrow).", "The remaining notes are on the crystal's structure and ground state.", "Spin–orbit coupling narrows the gap in r²SCAN+rVV10 little, if at all. In our tests on such compounds of Pb, Bi or Po, that gap was typically 20 to 30% narrower than HSE06's, which may itself be too wide."]}, "run_times": {"this_property": ["r²SCAN+rVV10 relaxation, 6 runs (18 atoms): from 24 s (20 k-points, 12 steps) to 59 s (80 k-points, 9 steps) on 16 vCPUs (AMD EPYC), summing to 3.7 min.", "r²SCAN+rVV10 single point, 3 runs (18 atoms): from 22 s (240 k-points) to 31 s (192 k-points) on 16 vCPUs (AMD EPYC), summing to 83 s.", "The learned potential PET-OMat, screening of polarisation-switching paths (18 atoms, 3 paths): 25 s on 4 vCPUs (Intel Xeon).", "Together these used 84 vCPU-minutes."]}}